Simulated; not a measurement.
{"formula": "C22H40N2O4", "space_group": "P-1", "property": "spin–orbit splittings at the band edges", "method": {"name": "r²SCAN with spin–orbit coupling", "program": "dft", "known_error": "In our tests on 11 semiconductors with no atom heavier than tellurium, r²SCAN's split-off energies were typically 5% under the measured ones (in Carrier and Wei, arXiv:cond-mat/0403409), while its gaps are usually too narrow, and its spin splittings have had only one test against measurement (Sakano et al., arXiv:1205.3005)."}, "notes": ["The bands, and so the gap, were made self-consistent with spin–orbit coupling, with no atom moved.", "The crystal has an inversion, which with time reversal keeps every level twofold, so no band's spins are split.", "Coordinates of k are in the reciprocal axes of the conventional cell.", "The remaining notes are on the crystal's structure and ground state.", "In a crystal of molecules, the gap in r²SCAN+rVV10 was typically 35 to 45% narrower than by G₀W₀ in our tests."], "structure": {"cell": {"a": 5.402, "b": 6.75, "c": 15.539, "alpha": 92.29, "beta": 82.11, "gamma": 75.71}, "sites": [["C", "2i", 0.0328, 0.5154, 0.1442], ["C", "2i", 0.1698, 0.7561, 0.5581], ["C", "2i", 0.1796, 0.5363, 0.5792], ["C", "2i", 0.2175, 0.1829, 0.2118], ["C", "2i", 0.2278, 0.4018, 0.1968], ["C", "2i", 0.3356, 0.9008, 0.9725], ["C", "2i", 0.3676, 0.4527, 0.6416], ["C", "2i", 0.3744, 0.2318, 0.6604], ["C", "2i", 0.4244, 0.0811, 0.2648], ["C", "2i", 0.4302, 0.8591, 0.2806], ["C", "2i", 0.4666, 0.197, 0.9838], ["H", "2i", -0.0143, 0.5253, 0.6067], ["H", "2i", 0.0261, 0.1818, 0.2454], ["H", "2i", 0.0373, 0.8077, 0.5115], ["H", "2i", 0.084, 0.223, 0.9022], ["H", "2i", 0.1061, 0.862, 0.6165], ["H", "2i", 0.1992, 0.4932, 0.2589], ["H", "2i", 0.1814, 0.2227, 0.6902], ["H", "2i", 0.2048, 0.8196, 0.949], ["H", "2i", 0.2323, 0.4361, 0.5188], ["H", "2i", 0.2401, 0.0942, 0.1494], ["H", "2i", 0.2371, 0.8497, 0.3102], ["H", "2i", 0.3179, 0.55, 0.7028], ["H", "2i", 0.3604, 0.7707, 0.5296], ["H", "2i", 0.3943, 0.1701, 0.3278], ["H", "2i", 0.4199, 0.4082, 0.1652], ["H", "2i", 0.3851, 0.9114, 0.7682], ["H", "2i", 0.4184, 0.1363, 0.5986], ["H", "2i", 0.4365, 0.3561, 0.9691], ["H", "2i", 0.4377, 0.5389, 0.3866], ["H", "2i", 0.4735, 0.7668, 0.2182], ["O", "2i", 0.0538, 0.7044, 0.1328], ["O", "2i", 0.1284, 0.5558, 0.885], ["N", "2i", 0.3036, 0.0976, 0.9566]], "relaxed_in": "r²SCAN+rVV10", "starting_structure": "a measured one from the Crystallography Open Database"}, "values": {"r²SCAN_gap_without_the_coupling_eV": 3.46, "r²SCAN_gap_with_the_coupling_eV": 3.46, "valence_top_at": "near k = (0.42, 0.08, 0.33)", "conduction_bottom_at": "zone-boundary point k = (0, 0.5, 0)", "valence_spin_splitting_meV": 0, "valence_spin_splitting_coefficient_α_eV_Å": 0, "conduction_spin_splitting_meV": 0, "conduction_spin_splitting_coefficient_α_eV_Å": 0}, "ground_state": {"method": "r²SCAN+rVV10", "program": "dft", "energy_above_hull_meV_per_atom": 91, "magnetic_order": "none"}, "notes_on_the_results": {"notes": ["Without the coupling, neither edge is a threefold level that lies clear of the other bands, so no split-off energy is given.", "The remaining notes are on the crystal's structure and ground state.", "Its volume ends 9% smaller than in the measured structure from which it began. The calculation leaves out thermal and zero-point expansion."]}, "run_times": {"this_property": ["r²SCAN single point, 2 runs (68 atoms): 12 s (24 k-points) and 28 s (84 k-points) on 16 vCPUs (Intel Xeon).", "r²SCAN single point with band energies, 2 runs (68 atoms, 24 k-points): 8 s (bands at 29 k-points) and 33 s (bands at 54 k-points) on 16 vCPUs.", "r²SCAN+SOC single point with band energies (68 atoms, 24 k-points, with a search for the band edges over many further k-points): 37 s on 16 vCPUs (Intel Xeon).", "Together these used 31 vCPU-minutes."]}}